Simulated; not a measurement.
{"formula": "BaCu2GeS4", "space_group": "P3_121", "property": "relaxed structure and ground state", "method": {"name": "BEEF-vdW", "program": "VASP 6.6.1", "in_general": "The crystal is relaxed with density functional theory in VASP, a plane-wave PAW code, using BEEF-vdW, a nonlocal van der Waals functional that was trained on molecules, solids and surfaces, with spin. DFT starts from a learned potential's guess (PET-MAD or PET-OMat) where that lies near the starting structure, and from the starting structure too where the guess goes far. A few collinear magnetic orders are tried wherever a moment survives, and the relaxation keeps the starting symmetry unless such an order lowers it. All this is at 0 K, for perfectly ordered crystals, without zero-point energy, spin–orbit coupling or a Hubbard U. VASP gives the energies, forces and stresses, and our own optimiser moves the atoms and the cell, with the stress corrected for the finite cutoff."}, "values": {"volume_Å3_per_atom": 22.6, "density_g_per_cm3": 4.27, "formation_energy_eV_per_atom": -0.85, "band_gap_eV": 0.98, "least_direct_gap_eV": 1.01, "magnetic_order": "none"}, "structure": {"cell": {"a": 6.313, "c": 15.721}, "sites": [["Ba", "3a", 0.4322, 0, "1/3"], ["Cu", "6c", 0.0727, 0.4137, 0.4232], ["Ge", "3b", 0.2875, 0, "5/6"], ["S", "6c", 0.0436, 0.5262, 0.0528], ["S", "6c", 0.0941, 0.7616, 0.4977]], "relaxed_in": "BEEF-vdW", "starting_structure": "a measured one from the Crystallography Open Database", "before_relaxation": {"space_group": "P3_1", "cell": {"a": 6.215, "c": 15.534}, "sites": [["Ba", "3a", 0, 0.4363, 0], ["Cu", "3a", 0.0746, 0.4109, 0.7561], ["Cu", "3a", 0.4083, 0.075, 0.9097], ["Ge", "3a", 0, 0.286, 0.4991], ["S", "3a", 0.0379, 0.5199, 0.3892], ["S", "3a", 0.0931, 0.7626, 0.8316], ["S", "3a", 0.3298, 0.2375, 0.5051], ["S", "3a", 0.5166, 0.037, 0.2816]]}}, "measured": ["Measured at an unlisted temperature, in space group P3_1: a = 6.215 Å and c = 15.534 Å (Zeitschrift für Naturforschung B 34, 386, 1979; COD 7221250). The relaxed volume is 4.4% larger. The relaxed crystal is more symmetric than the measured one: its cell's shape differs by strains of up to 0.2%, and its atoms are displaced by up to 0.05 Å."], "notes_on_the_results": {"notes": ["Relaxed BaCu₂GeS₄: space group P3_121, 24 atoms in the primitive cell, 22.60 Å³ per atom, 4.27 g/cm³", "The crystal began in space group P3_1 with 24 atoms in the primitive cell, and ended within 0.03 Å of this higher symmetry.", "Neighbours: Ba has 8 S at 3.21 to 3.29 Å. Cu has 4 S (2 at 2.35, 1 at 2.43 and 1 at 2.46 Å) [CuS₄, with angles of 96 to 134°]. Ge has 4 S at 2.27 Å [GeS₄ tetrahedron, angles 106 to 116°]. S1 has 1 Ge at 2.27 Å, 2 Cu at 2.35 and 2.46 Å and 2 Ba at 3.25 and 3.29 Å. S2 has 1 Ge at 2.27 Å, 2 Cu at 2.35 and 2.43 Å and 2 Ba at 3.21 and 3.24 Å. The shortest Ba–Cu distance is 3.53 Å and Cu–Ge 3.70 Å.", "DFT ends in this structure both from the starting structure and from a learned potential's guess.", "Formation energy: −0.850 eV per atom, from bcc Ba (space group Im-3m), fcc Cu (space group Fm-3m), Ge (space group Fd-3m) and orthorhombic S₈ (space group Fddd).", "Magnetism: no moments survive from a start with parallel spins.", "Band gap (BEEF-vdW): 0.98 eV, indirect, from a point near k = (0, 0, 0.29) to Γ. At their nearest, the two edges' k-points lie 0.11 Å⁻¹ apart. The least direct gap is 1.01 eV, at Γ. Here k is in the reciprocal axes of the conventional cell."], "on_the_method": {"caveats": ["It was published in P3₁, but has P3₁21 within 0.1 Å."]}}, "run_times": {"this_calculation": ["The learned potential PET-MAD, first guess at the structure, which DFT may not use (24 atoms): 11 s on 4 vCPUs (Intel Xeon).", "VASP, BEEF-vdW single point, 3 runs (24 atoms): from 98 s (9 k-points, spin-polarised, light settings) to 3.0 min (72 k-points) on 32 vCPUs, summing to 6.7 min.", "The learned potential PET-OMat, finite-difference Hessian to precondition DFT's relaxation, 3 runs (24 atoms): 9 to 16 s each on 4 vCPUs (AMD EPYC), summing to 39 s.", "VASP, BEEF-vdW relaxation, 3 runs (24 atoms): from 5.0 min (9 k-points, 5 steps) to 15 min (32 k-points, 6 steps) on 32 vCPUs (AMD EPYC), summing to 26 min.", "VASP, BEEF-vdW single point with band energies (24 atoms, 50 k-points, bands at 74 k-points): 9.9 min on 32 vCPUs (AMD EPYC).", "Together these used 23 vCPU-hours."]}}